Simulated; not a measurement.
{"formula": "Na2Cu2Si4O11·2H2O", "space_group": "P-1", "property": "relaxed structure and formation energy", "method": {"name": "r²SCAN", "program": "dft", "known_error": "On oxides and halides in our tests, it missed measured formation enthalpies by 0.07 eV per atom and volumes by 1% on average. Its competing phases and elements may have used any of our builds. Put on one zero, their energies agreed within 0.13 meV per atom in nine of ten, but about one magnetic run in fifty ended in another state."}, "notes": ["The hull is built from a list of measured and predicted phases of these elements, in the same method. Most of those were relaxed by a learned potential and then loosely by DFT, which in a few left the potential's cell as it was.", "In our tests the cohesive energies of 22 transition metals missed by 0.4 eV per atom on average, and a compound carries its elements' errors in proportion.", "A label such as H1 counts that element's sites, in the structure's order.", "Our list of phases has no other structure of this formula, so none was compared.", "Its gap is called direct or indirect in the zone of the magnetic cell, which is twice as large as the crystal's primitive cell and folds its bands.", "r²SCAN can choose the wrong magnetic order, or give one to a crystal that really has none."], "caution": "Some of these results are doubtful; see the notes after them.", "structure": {"cell": {"a": 5.213, "b": 6.387, "c": 8.583, "alpha": 101.34, "beta": 94.08, "gamma": 102.82}, "sites": [["Na", "2i", 0.1418, 0.6375, 0.2992], ["Cu", "2i", 0.2976, 0.1145, 0.5707], ["H", "2i", 0.3422, 0.7511, 0.0031], ["H", "2i", 0.4139, 0.2878, 0.9074], ["Si", "2i", 0.0342, 0.1185, 0.1877], ["Si", "2i", 0.3846, 0.6625, 0.6678], ["O", "1a", 0, 0, 0], ["O", "2i", 0.01, 0.0487, 0.6962], ["O", "2i", 0.1813, 0.7274, 0.8006], ["O", "2i", 0.2643, 0.4103, 0.5864], ["O", "2i", 0.325, 0.2923, 0.2273], ["O", "2i", 0.3918, 0.8285, 0.5456], ["O", "2i", 0.4134, 0.7376, 0.1077]], "relaxed_in": "r²SCAN", "before_relaxation": {"source": "a measured one from the Crystallography Open Database", "space_group": "P-1", "cell": {"a": 5.223, "b": 6.411, "c": 8.517, "alpha": 101.11, "beta": 94.34, "gamma": 102.48}, "sites": [["Na", "2i", 0.1389, 0.636, 0.2978], ["Cu", "2i", 0.2957, 0.113, 0.5682], ["H", "2i", 0.362, 0.757, 0.025], ["H", "2i", 0.428, 0.295, 0.899], ["Si", "2i", 0.0368, 0.1198, 0.1881], ["Si", "2i", 0.3827, 0.6625, 0.6687], ["O", "1a", 0, 0, 0], ["O", "2i", 0.0031, 0.0419, 0.6915], ["O", "2i", 0.1785, 0.7273, 0.8007], ["O", "2i", 0.2682, 0.4116, 0.5906], ["O", "2i", 0.327, 0.2892, 0.2247], ["O", "2i", 0.3909, 0.8271, 0.5453], ["O", "2i", 0.423, 0.7297, 0.1102]]}}, "values": {"formation_energy_eV_per_atom": -2.069, "energy_above_hull_meV_per_atom": 18, "cohesive_energy_eV_per_atom": 5.06, "band_gap_eV": 2.01, "gap_is_direct": false, "least_direct_gap_eV": 2.02, "density_g_per_cm3": 3.05, "volume_Å3_per_atom": 10.85, "magnetic_order": "antiferromagnetic", "kind_of_order_is_decided_in_this_method": true, "net_moment_μB_per_formula_unit": 0.0, "dimensions_of_bonding": 3, "is_polar": false, "nearest_neighbours_Å": {"H–O": 0.96, "Si–O": 1.59, "Cu–O": 1.92, "Na–O": 2.31}, "neighbours": {"Na": "6 O at 2.31 to 2.58 Å [2 more O at 3.19 to 3.28 Å]", "Cu": "5 O (4 at 1.92 to 1.97 and 1 at 2.59 Å) [1 more O at 2.92 Å]", "H1": "1 O at 0.97 Å, facing 1 O at 1.84 Å (O–H···O 170°)", "H2": "1 O at 0.96 Å, facing 1 O at 2.64 Å (O–H···O 118°)", "Si1 and Si2": "4 O at 1.59 to 1.67 Å [SiO₄ tetrahedron, angles 104 to 114°]", "O1": "2 Si at 1.62 Å (180° apart)", "O2": "1 Si at 1.59 Å, 2 Cu at 1.93 and 2.59 Å and 1 Na at 2.31 Å", "O3 and O5": "2 Si at 1.64 to 1.67 Å (134 to 141° apart) and 1 Na at 2.50 to 2.58 Å", "O4": "1 Si at 1.59 Å, 1 Cu at 1.92 Å (Si–O–Cu 146°) and 1 Na at 2.38 Å", "O6": "1 Si at 1.63 Å, 2 Cu at 1.96 and 1.97 Å and 1 Na at 2.35 Å", "O7": "2 H at 0.96 and 0.97 Å (104° apart) and 1 Na at 2.34 Å"}, "shortest_distances_of_other_pairs_Å": {"Na–Cu": 3.01, "Cu–Cu": 3.02, "Na–Si": 3.04, "Si–Si": 3.05, "Cu–Si": 3.09}, "lowest_mixture_of_other_formulas": [{"formula": "NaSi2O4(OH)·H2O", "space_group": "Fdd2", "share_of_atoms": 0.64, "formation_energy_eV_per_atom": -2.179, "structure_is_from": "the Materials Project"}, {"formula": "CuO", "space_group": "C2/c", "share_of_atoms": 0.16, "formation_energy_eV_per_atom": -0.771, "structure_is_from": "the Materials Project"}, {"formula": "Na2Si2O5", "space_group": "P2_1/c", "share_of_atoms": 0.12, "formation_energy_eV_per_atom": -2.728, "structure_is_from": "the Materials Project"}, {"formula": "SiO2", "space_group": "P3_221", "share_of_atoms": 0.08, "formation_energy_eV_per_atom": -3.021, "structure_is_from": "the Materials Project"}], "energy_above_that_mixture_meV_per_atom": 18}, "measured": ["Measured at an unlisted temperature: a = 5.223 Å, b = 6.411 Å, c = 8.517 Å, α = 101.11°, β = 94.34° and γ = 102.48° (doi:10.1039/b410731d; COD 7101119). The relaxed volume is the same. In the measured cell, the relaxed fractional coordinates put every atom but H within 0.09 Å of its measured place, and every H within 0.20 Å. A measured place of H is often rough, above all where it was found with X-rays, which hardly see H and put it too near the atom that it is bonded to.", "Measurements find no magnetic order, at a low temperature, by magnetic susceptibility and specific heat (with a singlet ground state; Moreira Dos Santos et al., Physical Review B, 2005).", "Measured: volume 10.85 Å³/atom (293 K, diffraction)."], "notes_on_the_results": {"notes": ["DFT reaches this structure both by itself and after a learned potential has taken the relaxation's first steps. Its relaxation looked for no distortion of lower symmetry, except any that an order of spins or orbitals brings. A separate calculation of its harmonic phonons, in the same method, gave an imaginary mode. That may mean that the crystal would distort at 0 K, but in a metal or a magnet it can also be only an error of that calculation. These values are for the structure as given.", "Through its 6 O, Na shares edges with 2 Cu and 2 Si, and corners with 1 Cu and 3 Si. Through its 5 O, Cu shares edges with 2 Na and 2 Cu, and corners with 1 Na and 5 Si. Through its 4 O, Si1 shares an edge with 1 Na, and corners with 1 Na, 2 Cu and 3 Si (Si–O–Si 134 to 180°). Through its 4 O, Si2 shares an edge with 1 Na, and corners with 2 Na, 3 Cu and 2 Si (Si–O–Si 134 to 141°).", "The formation energy is relative to bcc Na, fcc Cu, H₂ molecules, diamond Si and O₂ molecules.", "Without a U, the gap in r²SCAN of a compound with moments on an open d shell can be several times too narrow."]}, "run_times": {"relaxation_and_ground_state": ["The learned potential PET-MAD, first guess at the structure, which DFT may not use (25 atoms): 12 s on 4 vCPUs (Intel Xeon).", "r²SCAN single point, 23 runs (spin-polarised): from 9 s (25 atoms, 48 k-points, light settings) to 48 s (50 atoms, 84 k-points) on 16 vCPUs (AMD EPYC), summing to 6.2 min.", "r²SCAN single point (25 atoms, 40 k-points, light settings): 11 s on 4 vCPUs (AMD EPYC).", "r²SCAN relaxation, 4 runs (spin-polarised): from 15 s (25 atoms, 24 k-points, 7 steps) to 24 s (50 atoms, 20 k-points, 6 steps) on 16 vCPUs (AMD EPYC), summing to 82 s.", "r²SCAN single point with band energies, 2 runs (50 atoms, 84 k-points, spin-polarised): 91 s (bands at 66 k-points) and 2.0 min (bands at 111 k-points) on 16 vCPUs (AMD EPYC).", "Together these used 3.0 vCPU-hours."]}}